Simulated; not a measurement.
{"formula": "LuCu3Fe4O12", "space_group": "Im-3", "property": "band gap and magnetic moments under pressure", "method": {"name": "r²SCAN+U (U = 2.5 eV on Fe), from cells of slightly less and more volume with the shape and atoms relaxed, at 0 K", "program": "dft", "known_error": "In our tests of r²SCAN on nine mostly stiff crystals without moments, the gap's dE/d ln V was on average 1.0 eV from the measured one and its dE/dP 7 meV per GPa, though a soft crystal's error per GPa can be many times that, and those tests say nothing of a magnet's slopes."}, "notes": ["The remaining notes are on the crystal's structure and ground state.", "The measured crystal that matches it was made under high pressure, and may be only metastable at normal pressure.", "r²SCAN binds monovalent Cu in oxides too weakly against divalent Cu and the metal, by about 0.1 eV for each Cu atom in our test against measurement. So it makes Cu₂O unstable against CuO and Cu, though the real one is stable.", "In our tests on oxides, the gap in r²SCAN with a U missed measured ones by 0.5 eV on average, and was about as often too wide as too narrow.", "r²SCAN+U can choose the wrong magnetic order, or give one to a crystal that really has none."], "caution": "Some of these results are doubtful; see the notes after them.", "values": {"gap_slope_with_pressure_meV_per_GPa": null, "gap_slope_with_log_volume_eV": null, "least_direct_gap_slope_with_log_volume_eV": 1.74, "log_moment_slope_with_log_volume": 0.14, "hydrostatic_bulk_modulus_GPa": 213}, "structure": {"cell": {"a": 7.351}, "sites": [["Lu", "2a", 0, 0, 0], ["Cu", "6b", 0, 0.5, 0.5], ["Fe", "8c", 0.25, 0.25, 0.25], ["O", "24g", 0, 0.1642, 0.3074]], "relaxed_in": "r²SCAN+U (U = 2.5 eV on Fe)", "starting_structure": "a measured one from the Crystallography Open Database"}, "ground_state": {"method": "r²SCAN+U", "program": "dft", "energy_above_hull_meV_per_atom": 43, "band_gap_eV": 0.96, "magnetic_order": "antiferromagnetic"}, "notes_on_the_results": {"notes": ["With 2% less and more volume (steps of 0.02 in ln V), and the shape and atoms relaxed, in the same magnetic order, the pressure changes by +4.44 and −4.07 GPa, which is a bulk modulus of 213 GPa.", "The r²SCAN+U gap changes by −36 meV when squeezed and by +28 meV when stretched. Those make no single slope, as the bottom of the conduction bands moves to another k-point when stretched. The squeezed side alone gives a dE/d ln V of 1.82 eV and the stretched side 1.39, and neither counts as a result.", "The least direct gap changes by −37 meV when squeezed and by +33 meV when stretched, so its dE/d ln V is 1.74 eV and its dE/dP is −8.2 meV per GPa.", "The integral of the spin density's size, which is 0.88 μB per atom, changes by −0.29% when squeezed and by +0.27% when stretched, so d ln m/d ln V is 0.14."]}, "run_times": {"this_property": ["r²SCAN+U relaxation in a fixed cell, 3 runs (40 atoms, 5×5×5 k-mesh, spin-polarised): from 21 s (1 step) to 42 s (3 steps) on 16 vCPUs (AMD EPYC), summing to 1.7 min.", "r²SCAN+U single point with band energies, 3 runs (40 atoms, 5×5×5 k-mesh, bands at 20 k-points, spin-polarised): 17 to 30 s each on 16 vCPUs (AMD EPYC), summing to 68 s.", "Together these used 46 vCPU-minutes."]}}